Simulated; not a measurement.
{"formula": "Sc4C2SbSe", "space_group": "P-6m2", "property": "relaxed structure and formation energy", "method": {"name": "r²SCAN", "program": "dft", "known_error": "On compounds other than oxides and halides in our tests, it missed measured formation enthalpies by 0.06 eV per atom and volumes by 1.6% on average. Its competing phases and elements may have used any of our builds. Put on one zero, their energies agreed within 0.13 meV per atom in nine of ten, but about one magnetic run in fifty ended in another state."}, "notes": ["A learned potential took the relaxation's first steps, and DFT finished it. No distortion of lower symmetry was looked for, except any that an order of spins or orbitals brings, so the crystal may be unstable against one.", "The values with spin–orbit coupling rest on a further run, with no atom moved. All the others leave it out.", "The hull is built from a list of measured and predicted phases of these elements, in the same method. Most of those were relaxed by a learned potential and then loosely by DFT, which in a few left the potential's cell as it was.", "In our tests the cohesive energies of 22 transition metals missed by 0.4 eV per atom on average, and a compound carries its elements' errors in proportion.", "The states at the Fermi level are averaged over about 0.1 eV.", "A label such as Sc1 counts that element's sites, in the structure's order.", "Our list of phases has no other structure of this formula, so none was compared."], "structure": {"cell": {"a": 3.47, "c": 13.206}, "sites": [["Sc", "2g", 0, 0, 0.3587], ["Sc", "2h", "1/3", "2/3", 0.1768], ["C", "2i", "2/3", "1/3", 0.2654], ["Sb", "1a", 0, 0, 0], ["Se", "1d", "1/3", "2/3", 0.5]], "relaxed_in": "r²SCAN", "before_relaxation": {"source": "a calculated one from the Open Quantum Materials Database", "space_group": "P-6m2", "cell": {"a": 3.463, "c": 13.326}, "sites": [["Sc", "2g", 0, 0, 0.3591], ["Sc", "2h", "1/3", "2/3", 0.1787], ["C", "2i", "2/3", "1/3", 0.2657], ["Sb", "1a", 0, 0, 0], ["Se", "1d", "1/3", "2/3", 0.5]]}}, "values": {"formation_energy_eV_per_atom": -1.13, "energy_above_hull_meV_per_atom": 3, "cohesive_energy_eV_per_atom": 5.68, "band_gap_eV": 0.0, "states_at_fermi_level_per_eV_per_atom": 0.17, "unenhanced_sommerfeld_coefficient_mJ_per_K2_per_mol_of_atoms": 0.41, "density_g_per_cm3": 4.88, "volume_Å3_per_atom": 17.21, "magnetic_order": "none", "formation_energy_with_spin_orbit_eV_per_atom": -1.13, "band_gap_with_spin_orbit_eV": 0.0, "states_at_fermi_level_with_spin_orbit_per_eV_per_atom": 0.18, "dimensions_of_bonding": 3, "is_polar": false, "nearest_neighbours_Å": {"Sc–C": 2.32, "Sc–Se": 2.74, "Sc–Sb": 3.08}, "neighbours": {"Sc1": "3 C at 2.35 Å, 3 Se at 2.74 Å and 9 Sc (3 at 3.13 and 6 at 3.47 Å) [ScC₃Se₃ octahedron, angles 79 to 95°]", "Sc2": "3 C at 2.32 Å, 3 Sb at 3.08 Å and 9 Sc (3 at 3.13 and 6 at 3.47 Å)", "C": "6 Sc (3 at 2.32 and 3 at 2.35 Å)", "Sb": "6 Sc at 3.08 Å and 6 Sb at 3.47 Å [anticuboctahedron]", "Se": "6 Sc at 2.74 Å"}, "lowest_mixture_of_other_formulas": [{"formula": "Sc2CSe", "space_group": "P6_3/mmc", "share_of_atoms": 0.5, "formation_energy_eV_per_atom": -1.387, "structure_is_from": "OQMD"}, {"formula": "Sc3C4", "space_group": "P4/mnc", "share_of_atoms": 0.175, "formation_energy_eV_per_atom": -0.554, "structure_is_from": "the Materials Project"}, {"formula": "Sc4CSb2", "space_group": "I4/mmm", "share_of_atoms": 0.175, "formation_energy_eV_per_atom": -0.993, "structure_is_from": "OQMD"}, {"formula": "ScSb", "space_group": "Fm-3m", "share_of_atoms": 0.15, "formation_energy_eV_per_atom": -1.121, "structure_is_from": "the Materials Project"}], "energy_above_that_mixture_meV_per_atom": 3}, "notes_on_the_results": {"notes": ["Through its 3 C and 3 Se, Sc1 shares a face with 1 Sc, edges with 9 Sc, and corners with 9 Sc (Sc–C/Se–Sc 137 to 179°). Through its 3 C, Sc2 shares edges with 3 Sc, and corners with 9 Sc (Sc–C–Sc 97 to 179°). That count leaves out Sb.", "The formation energy is relative to hcp Sc (ferromagnetic in r²SCAN, unlike the real metal; the moments lower that metal by about 40 meV per Sc atom), graphite, rhombohedral Sb and trigonal Se.", "No lower state came from starting with parallel spins."]}, "run_times": {"relaxation_and_ground_state": ["The learned potential PET-MAD, first guess at the structure, which DFT may not use (8 atoms): 12 s on 4 vCPUs (AMD EPYC).", "r²SCAN single point, 5 runs (8 atoms): from 11 s (300 k-points, light settings) to 23 s (784 k-points) on 4 vCPUs (AMD EPYC), summing to 78 s.", "r²SCAN relaxation (8 atoms, 363 k-points, 5 steps): 23 s on 4 vCPUs (AMD EPYC).", "r²SCAN single point with band energies (8 atoms, 363 k-points, bands at 144 k-points): 26 s on 4 vCPUs (AMD EPYC).", "r²SCAN single point with density of states (8 atoms, 243 k-points, 1,944-point k-mesh for the density of states): 20 s on 4 vCPUs (AMD EPYC).", "r²SCAN+SOC single point with density of states (8 atoms, 243 k-points, 1,944-point k-mesh for the density of states): 24 s on 16 vCPUs (AMD EPYC).", "Together these used 17 vCPU-minutes."]}}